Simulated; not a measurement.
{"material": "amorphous Al₂SiO₅", "defect": "N in place of O", "method": "These results are calculated by density functional theory, in the hybrid HSE06 unless a key names another functional. The film is modelled by 6 periodic cells, with no surface, which were chosen from 8 for a low energy, a wide gap and few dangling bonds. First the learned potential PET-MAD-S 1.6 quenched them from the melt at about 70 K/ps, with springs to keep hot anions from pairing. r²SCAN then aged each by keeping whichever of over 100 local disturbances lowered it, and r²SCAN+rVV10 relaxed it to zero stress. Plain r²SCAN then relaxed its atoms once more. Each site is a random O atom of a cell. The film only relaxes about the defect, and isn't melted or annealed with it, so an impurity that was there during growth may be bonded otherwise. Our plane-wave PAW DFT code relaxed each charge at fixed volume and spin, first in r²SCAN (500 eV) from distorted starts and from the neighbouring charges' structures, and then in HSE06 (450 eV) from the best of those, at the k-point (¼, ¼, ¼), with Γ too for the band edges. Spin–orbit coupling and zero-point motion are left out. Charged cells have Kumagai and Oba's correction, and vertical levels that of Gake et al., both in our own code, with the film's dielectric constants from perturbation theory in r²SCAN, at Γ in one to three of its cells.", "known_error": "In our tests, mostly on vacancies, H and main-group guests in oxides and nitrides, a site's thermodynamic level in HSE06 moved by 0.05 eV in VASP at the same structures (root mean square), by 0.2 in a cell four times as large, and by 0.2 with 60% more starts, which moved a mean of six sites by 0.1. Most hardly moved, and a few by 1 eV or more. Those starts moved HSE06's vertical levels by 0.4 eV, and formation energies in both HSE06 and r²SCAN by 0.2, apart from two sites in Si₃N₄. Where we compared them, HSE06's gaps of such cells lay from about 1.5 eV under measured ones (SiO₂ and AlN) to about 1 over (Nb₂O₅), so whether a level near an edge is in a real film's gap isn't settled.", "check_against_measurements": "In HSE06, eleven vertical levels in amorphous oxides were 0.9 eV from measured absorption, photoemission and detrapping energies (root mean square), which misses our bar of 0.6, though an absorption also has the attraction that these leave out. The error in a change was 1.2 eV, against 2.1 for predicting none. HSE06's thermodynamic levels in two silicate glasses failed against redox potentials in melts: under 80% of pairs were in order, and changes were worse than predicting none. A melt compensates each charge and these cells don't, and the errors follow the defect's charge, by about 1 eV for each unit.", "warnings": ["Some of these results are doubtful; see the notes after them."], "definitions": "A level is the Fermi level at which two relaxed charges are equal in energy, whatever barrier lies between them. A vertical level keeps the atoms of its first charge, and has no attraction between electron and hole. Each method's edges are its own highest filled and lowest empty levels of the same cell with nothing added. They can be tail states, and they and the film's own traps can lie on the miscoordinated atoms that a fast quench leaves. U is the level at which a charge gains an electron less that at which it loses one. It is given only at sites where every carrier is on or beside the defect, so its mean needn't be the difference of the mean levels. A carrier counts as spread if under about half of it lies in a sphere of 15 atoms' volume. So small a cell can't hold a shallow, hydrogen-like state. A state with no unpaired electron is spin-restricted. Each method has its own state of each charge, which is the lowest that it found, except that one with a spread carrier has to be 0.7 eV lower to count, and one with a carrier trapped elsewhere 0.5 eV. Charges that weren't tried can be lower, as the film itself can trap further carriers. A bond is any contact within 0.45 Å of the covalent radii's sum that no third atom bridges at over 80°. Formation energies have the Fermi level at the method's own valence edge, and exchange atoms with N₂ molecules and O₂ molecules. They leave out what the glass itself gained, where undoing the defect shows a gain. An atom's spin or share is that in its Voronoi cell.", "charges_tried": ["+1", "0", "−1"], "site": "3 of 6", "place_angstrom": [6.75, 6.55, 5.87], "bonds_of_the_O_that_was_there_in_r2scan": "Si at 1.66, Al at 1.81, Al at 2.03 Å", "the_host_cells_atoms_by_number_of_bonds_in_r2scan": {"Al": {"4": 16, "5": 12}, "O": {"2": 29, "3": 41}, "Si": {"4": 13, "5": 1}}, "structure_before_relaxing_made_from_the_r2scan_host": {"lattice_angstrom": [[10.836, -0.052, -0.068], [-0.042, 11.033, 0.379], [-0.039, 0.373, 11.604]], "positions_angstrom": {"Al1": [4.49, 10.91, 2.69], "Al2": [7.6, 1.71, 7.31], "Al3": [3.92, 1.87, 10.89], "Al4": [9.33, 0.58, 4.63], "Al5": [1.07, 10.72, 7.01], "Al6": [8.08, 1.33, 10.91], "Al7": [3.64, 9.95, 5.71], "Al8": [3.08, 2.95, 3.03], "Al9": [7.51, 7.66, 7.08], "Al10": [2.18, 7.51, 7.16], "Al11": [1.83, 11.22, 3.83], "Al12": [6.96, 8.62, 1.97], "Al13": [2.19, 4.21, 10.55], "Al14": [5.76, 9.87, 7.3], "Al15": [10.49, 7.97, 8.12], "Al16": [3.35, 7.99, 3.95], "Al17": [9.15, 9.67, 6.65], "Al18": [6.52, 4.99, 7.15], "Al19": [3.69, 4.76, 7.68], "Al20": [0.63, 6.58, 3.05], "Al21": [6.01, 3.89, 3.07], "Al22": [1.27, 1.67, 9.15], "Al23": [0.73, 4.82, 7.98], "Al24": [4.48, 9.98, 11.96], "Al25": [3.67, 1.08, 7.48], "Al26": [9.79, 9.84, 0.86], "Al27": [8.98, 8.54, 3.68], "Al28": [6.01, 0.95, 4.86], "O29": [10.24, 7.44, 3.68], "O30": [5.06, 4.54, 6.18], "O31": [5.78, 8.12, 7.89], "O32": [2.93, 9.26, 12.14], "O33": [4.68, 3.32, 11.36], "O34": [6.28, 11.39, 8.22], "O35": [3.66, 9.77, 3.82], "O36": [6.63, 1.58, 10.04], "O37": [5.32, 7.27, 10.34], "O38": [10.09, 2.98, 1.81], "O39": [1.07, 9.0, 7.48], "O40": [0.77, 4.08, 6.37], "O41": [5.44, 10.29, 5.57], "O42": [0.46, 4.22, 11.29], "O43": [1.55, 10.29, 2.42], "O44": [3.02, 5.22, 11.67], "O45": [6.98, 7.52, 0.69], "O46": [7.69, 6.14, 8.09], "O47": [8.68, 1.22, 3.03], "O48": [7.25, 7.9, 3.64], "O49": [4.18, 0.28, 0.52], "O50": [7.74, 1.16, 5.55], "O51": [2.31, 2.41, 10.42], "O52": [10.23, 0.45, 0.96], "O53": [0.27, 0.42, 9.72], "O54": [9.72, 9.72, 8.47], "O55": [9.01, 9.88, 4.8], "O56": [10.26, 11.16, 6.45], "O57": [3.3, 7.43, 8.5], "O58": [2.97, 8.24, 5.68], "O59": [4.37, 3.88, 2.26], "O60": [5.69, 5.25, 0.71], "O61": [5.45, 10.11, 10.52], "O62": [1.9, 0.93, 7.68], "O63": [3.3, 1.22, 3.03], "O64": [0.28, 3.15, 8.94], "O65": [5.45, 9.47, 1.87], "O66": [0.24, 5.54, 1.71], "O67": [1.48, 5.52, 4.14], "O68": [8.82, 10.72, 10.93], "O69": [1.76, 3.27, 1.99], "O70": [2.75, 5.69, 6.45], "O71": [9.67, 4.9, 9.25], "O72": [4.7, 1.49, 6.03], "O73": [7.65, 5.92, 10.69], "O74": [0.23, 9.13, 12.43], "O75": [4.26, 1.16, 9.24], "O76": [7.45, 0.59, 0.84], "O77": [3.0, 3.52, 4.79], "O78": [11.04, 1.0, 3.51], "O79": [6.07, 0.63, 3.05], "O80": [3.57, 3.02, 7.27], "O81": [3.94, 10.32, 7.51], "O82": [6.73, 5.32, 3.59], "O83": [9.31, 7.89, 6.76], "O84": [5.51, 2.81, 4.39], "O85": [8.62, 9.25, 2.06], "O86": [2.08, 10.88, 5.56], "O87": [7.45, 9.45, 6.97], "O88": [6.99, 2.94, 2.04], "O89": [8.87, 1.14, 8.38], "O90": [9.55, 7.43, 9.52], "O91": [2.03, 7.73, 2.71], "O92": [0.68, 6.58, 7.8], "O93": [9.08, 2.73, 10.78], "O94": [2.31, 4.74, 8.9], "O95": [7.19, 3.38, 7.35], "O96": [5.13, 5.57, 8.38], "O97": [4.78, 7.05, 3.93], "Si98": [5.76, 0.45, 9.37], "Si99": [4.46, 3.11, 5.73], "Si100": [4.83, 7.16, 8.81], "Si101": [6.31, 6.68, 4.28], "Si102": [10.15, 1.42, 2.19], "Si103": [8.62, 6.16, 9.44], "Si104": [10.14, 3.61, 10.1], "Si105": [9.62, 10.96, 9.47], "Si106": [6.41, 6.71, 11.4], "Si107": [1.71, 8.96, 1.54], "Si108": [1.9, 4.72, 5.42], "Si109": [0.46, 4.01, 1.42], "Si110": [4.44, 4.26, 0.63], "Si111": [7.24, 1.39, 2.17], "N112": [6.75, 6.55, 5.87]}}, "gap_in_hse06_ev": 5.9, "gap_in_r2scan_ev": 4.75, "levels": [{"charges": "+1/0", "above_valence_edge_in_hse06_ev": 1.38, "below_conduction_edge_in_hse06_ev": 4.52, "above_valence_edge_in_r2scan_ev": 0.33}, {"charges": "0/−1", "above_valence_edge_in_hse06_ev": 2.63, "below_conduction_edge_in_hse06_ev": 3.27, "above_valence_edge_in_r2scan_ev": 1.8}], "vertical_levels": [{"from_charge": "0", "to_charge": "−1", "above_valence_edge_in_hse06_ev": 4.08, "below_conduction_edge_in_hse06_ev": 1.83}, {"from_charge": "−1", "to_charge": "0", "above_valence_edge_in_hse06_ev": 1.23, "below_conduction_edge_in_hse06_ev": 4.67}], "u_by_charge_in_hse06_ev": {"0": 1.24}, "states_in_hse06": [{"charge": "+1", "unpaired_electrons": 0, "carriers": "on or beside the defect", "lowest_of_the_charges_tried_at_fermi_levels": "below 1.38 eV", "formation_energy_in_hse06_ev": 3.73, "formation_energy_in_r2scan_ev": 4.72, "correction_included_in_hse06_ev": 0.16, "bonds_of_the_added_N": "O at 1.46, Si at 1.67, Al at 1.81 Å", "new_bonds_between_anions": ["O30–N112 at 1.46 Å"], "other_minima": [{"uncorrected_energy_over_this_in_hse06_ev": 0.43, "unpaired_electrons": 2}], "unpaired_electrons_tried_in_either_method": [0, 2], "starts": {"HSE06": 2, "r²SCAN": 12}, "largest_force_ev_per_angstrom": 0.014, "relaxed_positions_of_atoms_that_moved_over_0.15_angstrom": {"Al18": [6.49, 4.81, 7.59], "Al19": [3.6, 5.25, 7.84], "Al25": [3.72, 0.69, 7.54], "O30": [5.84, 5.6, 6.17], "O31": [5.89, 8.12, 8.11], "O37": [5.22, 7.32, 10.51], "O48": [7.22, 8.05, 3.54], "O57": [3.44, 7.13, 8.33], "O67": [1.35, 5.43, 4.12], "O72": [4.43, 1.48, 6.09], "O80": [4.23, 3.76, 7.12], "O81": [3.94, 10.05, 7.5], "O82": [6.73, 5.46, 3.45], "O84": [5.54, 2.97, 4.62], "O88": [7.02, 3.0, 2.2], "O95": [7.06, 3.21, 7.54], "O96": [5.2, 5.5, 8.71], "O97": [4.73, 7.09, 3.6], "Si100": [4.94, 7.13, 8.95], "Si101": [6.24, 6.82, 4.1], "N112": [6.52, 6.82, 5.75]}}, {"charge": "0", "unpaired_electrons": 1, "carriers": "on or beside the defect", "lowest_of_the_charges_tried_at_fermi_levels": "above 1.38 eV and below 2.63 eV", "formation_energy_in_hse06_ev": 5.11, "formation_energy_in_r2scan_ev": 5.05, "bonds_of_the_added_N": "Si at 1.74, Al at 1.88, Al at 2.04 Å", "atoms_with_most_spin": [{"atom": "N112", "spin": 0.88}], "unpaired_electrons_tried_in_either_method": [1], "starts": {"HSE06": 1, "r²SCAN": 12}, "largest_force_ev_per_angstrom": 0.014}, {"charge": "−1", "unpaired_electrons": 0, "lowest_of_the_charges_tried_at_fermi_levels": "above 2.63 eV", "formation_energy_in_hse06_ev": 7.74, "formation_energy_in_r2scan_ev": 6.85, "correction_included_in_hse06_ev": 0.3, "bonds_of_the_added_N": "Si at 1.65, Al at 1.79, Al at 1.87 Å", "unpaired_electrons_tried_in_either_method": [0], "starts": {"HSE06": 1, "r²SCAN": 7}, "largest_force_ev_per_angstrom": 0.019, "relaxed_positions_of_atoms_that_moved_over_0.15_angstrom": {"O73": [7.71, 6.01, 10.79], "O82": [6.68, 5.36, 3.43]}}], "notes_on_the_results": {"warnings": ["HSE06 often shares a hole between two O in silica, as at five of our six sites of Al there, where spin resonance finds it on one."]}}